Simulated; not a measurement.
{"formula": "Sc8In", "space_group": "I4/mmm", "property": "Bader charges", "method": {"name": "r²SCAN, with Bader's analysis of the density", "program": "our DFT code", "known_error": "In our tests on over 100 crystals, our DFT code's and VASP's mean charges of an element differed by 0.01 e in the median, and by about 0.3 e at most, in perchlorates, where our DFT code's match a calculation with all the electrons."}, "notes": ["A Bader charge is not an oxidation state: in a salt it's usually smaller, and in an alloy it also counts how the atoms share the space.", "Our own script averages the atoms' charges, and gives any maximum of the density on a bond between two like atoms of a non-metal or metalloid to those atoms.", "Electrons between the atoms, as in an electride, count as an atom's unless the density has a maximum there."], "caution": "Some of these results are doubtful; see the notes after them.", "structure": {"cell": {"a": 9.921, "c": 4.461}, "sites": [["Sc", "8h", 0.338, 0.338, 0], ["Sc", "8i", 0.3333, 0, 0], ["In", "2a", 0, 0, 0]], "relaxed_in": "r²SCAN", "starting_structure": "a calculated one from the Alexandria database"}, "values": {"mean_charges_e": {"Sc": null, "In": -2.38}, "mean_basin_volumes_Å3": {"Sc": 21.1, "In": 40.8}, "electrons_outside_the_atoms_per_formula_unit": null}, "ground_state": {"method": "r²SCAN", "program": "our DFT code", "energy_above_hull_meV_per_atom": 73, "magnetic_order": "antiferromagnetic", "kind_of_order_is_decided_in_this_method": false}, "notes_on_the_results": {"notes": ["The density has maxima away from the nuclei, whose 1.19 electrons per formula unit belong to no atom.", "Some are so faint that a small change of the density could remove them. Sc has +0.45 e with them and about +0.32 without, so its charge is not settled.", "The basins leave out 5% of the cell, where the density is under 0.001 electrons per bohr³ or belongs to no atom.", "The remaining notes are on the crystal's structure and ground state.", "The magnetic order is undecided, since the lowest states are too close to rank with confidence. DFT often gives a metal weak moments that the real one lacks, so this one's may not be real.", "In its magnetic order, a distortion shifts atoms by up to 0.03 Å, which is averaged out in the structure that is given."]}, "run_times": {"this_property": ["Our DFT code, r²SCAN single point with Bader charges (36 atoms, 160 k-points, spin-polarised): 2.4 min on 16 vCPUs (AMD EPYC)."]}}